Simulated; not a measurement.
{"formula": "Ca2GdMoO6", "space_group": "P2_1/c", "property": "magnetic ground state among collinear orders", "method": {"name": "r²SCAN+U (U = 2.7 eV on Mo)", "program": "dft", "known_error": "On oxides and halides with a U in our tests, it told rightly whether a magnet has a net moment or is an antiferromagnet in 158 of 184, missed measured ordered moments by 0.3 μB on average, and gave an order to 10 of 11 that really have none. Its competing phases and elements may have used any of our builds. Put on one zero, their energies agreed within 0.13 meV per atom in nine of ten, but about one magnetic run in fifty ended in another state."}, "notes": ["The moments are spins alone, and a site's is that within a sphere whose radius is about 0.4 of its atom's shortest bond. That holds only a third to three quarters of a 4d or 5d ion's spin.", "A label such as O2 counts that element's sites, in the structure's order.", "The gap in r²SCAN+U may be too narrow, but a U on Mo or W can also open a gap in a crystal that is really a metal."], "caution": "Some of these results are doubtful; see the notes after them.", "structure": {"cell": {"a": 5.57, "b": 5.835, "c": 9.766, "beta": 123.99}, "sites": [["Ca", "4e", 0.2609, 0.0569, 0.7489], ["Gd", "2a", 0, 0, 0], ["Mo", "2d", 0.5, 0, 0.5], ["O", "4e", 0.1517, 0.0546, 0.2679], ["O", "4e", 0.2687, 0.6732, 0.0516], ["O", "4e", 0.393, 0.2117, 0.0687]], "relaxed_in": "r²SCAN+U (U = 2.7 eV on Mo)", "starting_structure": "a guess, made by putting other elements into a known structure and scaling its cell"}, "values": {"magnetic_order": "ferromagnetic", "kind_of_order_is_decided_in_this_method": false, "net_moment_μB_per_formula_unit": 8.0, "magnetisation_T": 0.71, "site_moments_μB": {"Gd": 6.84, "Mo": 0.54, "O2": -0.03}, "list_of_orders": [{"order": "spins opposed in all of the Mo–Mo pairs at 5.57 Å, half at 5.69 Å, half of the Gd–Gd pairs at 5.69 Å and half of the Gd–Mo pairs at 4.03 Å", "energy_meV_per_magnetic_atom": -0.2}, {"order": "spins opposed in all of the Mo–Mo pairs at 5.57 Å, none at 5.69 Å, none of the Gd–Gd pairs at 5.69 Å and half of the Gd–Mo pairs at 4.03 Å", "energy_meV_per_magnetic_atom": -0.1}, {"order": "spins opposed in all of the Mo–Mo pairs at 5.57 Å, none at 5.69 Å, all of the Gd–Gd pairs at 5.69 Å and half of the Gd–Mo pairs at 4.03 Å", "energy_meV_per_magnetic_atom": -0.1}, {"order": "parallel spins", "energy_meV_per_magnetic_atom": 0}, {"order": "Gd opposed to Mo (spins opposed in none of the Mo–Mo pairs at 5.57 Å, none at 5.69 Å, none of the Gd–Gd pairs at 5.69 Å and all of the Gd–Mo pairs at 4.03 Å)", "energy_meV_per_magnetic_atom": 0.0}]}, "ground_state": {"method": "r²SCAN+U", "program": "dft", "energy_above_hull_meV_per_atom": 42}, "notes_on_the_results": {"notes": ["By their coarse meshes of k-points, the list's energies can be several meV off.", "The lowest orders that were compared lie within 1 meV per magnetic atom of each other, so in this method the crystal would order only below about 10 K, if at all, unless other pairs of spins couple more strongly.", "The magnetic order is undecided, since the lowest states are too close to rank with confidence. One of them has opposed spins and no net moment, and the values are for another.", "No state is clearly lower than this one, of those found from 19 collinear starts. The list's distances and energies, per Gd or Mo atom, are from rougher runs with fewer k-points, on the structure relaxed from parallel spins. With the full k-points, and relaxed only where that promised a gain, the best other state lies 0.2 meV per Gd or Mo atom lower. That is so slight that parallel spins are shown by convention. The gap depends on the order: in r²SCAN+U and on the same k-points, another state, with opposed spins and no net moment, has a gap that is 0.47 eV wider. The list leaves out further states, from 0.0 up.", "The electrons with a U may settle in several states, and this is the lowest that a search found in this cell."]}}